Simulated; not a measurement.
{"formula": "Rb3Ti2Cl9", "space_group": "Cmc2_1", "property": "band gap", "method": {"name": "HSE06, without phonons or spin–orbit coupling", "program": "dft", "known_error": "In our tests on 44 magnetic insulators of 3d metals, HSE06 missed the measured gap, mostly an edge of absorption, by 0.7 eV on average, and was usually too wide."}, "notes": ["HSE06 can hold up moments and open a false gap in a compound that is really a metal, as many with one d electron or a mixed valence are.", "Coordinates of k are in the reciprocal axes of the conventional cell.", "The remaining notes are on the crystal's structure and ground state.", "r²SCAN+U+rVV10 can choose the wrong magnetic order, or give one to a crystal that really has none.", "A U can give moments to a compound with one d electron that really has none, as it does the metal SrVO₃, and VO₂, whose ions really pair.", "With a U, an order of the d orbitals can distort a crystal far more than it really does."], "caution": "The crystal's structure or ground state is in some doubt; see the notes after the results.", "values": {"band_gap_eV": 2.47, "gap_type": "direct", "valence_top_at": "zone-boundary point k = (0, 1, 0)", "conduction_bottom_at": "zone-boundary point k = (0, 1, 0)", "least_direct_gap_eV": 2.47, "sizes_of_the_largest_moments_within_atomic_spheres_μB": {"Ti": 0.8}}, "structure": {"cell": {"a": 6.972, "b": 12.233, "c": 17.652}, "sites": [["Rb", "4a", 0, 0.0071, 0], ["Rb", "4a", 0, 0.3246, 0.3247], ["Rb", "4a", 0, 0.3365, 0.6774], ["Ti", "4a", 0, 0.3373, 0.0951], ["Ti", "4a", 0, 0.3428, 0.9085], ["Cl", "4a", 0, 0.1707, 0.1634], ["Cl", "4a", 0, 0.1785, 0.838], ["Cl", "4a", 0, 0.4986, 0.0048], ["Cl", "8b", 0.2375, 0.2592, 0.0004], ["Cl", "8b", 0.245, 0.4253, 0.8386], ["Cl", "8b", 0.2481, 0.0867, 0.6632]], "relaxed_in": "r²SCAN+U+rVV10 (U = 1.4 eV on Ti)", "starting_structure": "a calculated one from the Materials Cloud three-dimensional crystals database, as copied in the data set Massive Atomic Diversity"}, "ground_state": {"method": "r²SCAN+U+rVV10", "program": "dft", "energy_above_hull_meV_per_atom": 0, "band_gap_eV": 1.51, "magnetic_order": "ferromagnetic", "kind_of_order_is_decided_in_this_method": false}, "notes_on_the_results": {"notes": ["Both edges belong to the majority spin.", "The conduction bands are as low at Γ, to within 0.01 eV.", "The remaining notes are on the crystal's structure and ground state.", "The crystal's relaxation began in space group P6_3/mmc with 28 atoms in the primitive cell, and didn't keep that symmetry.", "The magnetic order is undecided, since the lowest states are too close to rank with confidence.", "The gap depends on the order: in r²SCAN+U+rVV10 and on the same k-points, another state, with opposed spins and no net moment, has a gap that is 0.05 eV wider."]}, "run_times": {"this_property": ["HSE06 single point with band energies (28 atoms, 12 k-points, bands at 4 k-points, spin-polarised): 72 s on 32 vCPUs (AMD EPYC)."]}}